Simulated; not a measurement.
{"material": "amorphous SiO₂/largely crystalline HfO₂ with an oxide layer of 75% Mg and 25% La", "family": "dipole layers between amorphous silica and largely crystalline hafnia", "design": {"dopant": "La", "codopant": "Mg", "share": 75}, "added_cations_1e14_per_cm2": {"La": 1.81, "Mg": 5.44}, "method": "Learned potentials made this structure. NEP89 quenched the two films, and PET-MAD relaxed them, and then, with every mass set to 25 u, melted the middle of the stack at 5000 K, held it at 3200 K for 4.5 ps, cooled it to 1400 K in 9 ps and then to 100 K, and relaxed it. r²SCAN at 500 eV (PAW, Γ point, dipole correction) then relaxed it for up to 12 steps, towards 0.12 eV/Å. Atoms tagged 0 stayed where the potentials put them, and those tagged 2 moved as one body. The undoped stacks' and crystalline oxides' values were calculated beforehand in the DFT code, with the same PAW files. A threshold shift is the vacuum step of a blank, which is the same stack with a layer of HfO₂, less this stack's.", "check_against_measurements": "This method missed its check: for six elements, differences between mean shifts were 0.32 V off, where 0.25 was allowed and predicting no change gives 0.44. That supports a large change's direction, and not its size. The other quantities are unchecked.", "limits": "There is no silicon channel, gate metal or fixed charge, and the layer was put at the interface by hand. The potentials have no explicit long-range electrostatics. PET-MAD's energies favour large dipoles more than r²SCAN's do, so it probably exaggerates differences between layers. The slab's free faces can set its gap. The melt's height is fixed by an assumed volume for each oxide, which the added thickness mostly repeats.", "note": "This is one small glass. Its step scatters from glass to glass by 0.6 to 1.2 V, depending on the layer, so only the mean of many is a prediction. A state's shares are as the DFT code divides it among the atoms, and another division would give other shares.", "zero_of_the_shifts": "The blank only adds HfO₂ to HfO₂, which should shift nothing, yet its vacuum step lies 0.26 ± 0.05 V from that of the stack with no layer, for an unknown cause. So the zero of these shifts is unsure by about that much, and those from the blank were mostly more negative than the measured ones.", "threshold_shift_of_all_cells_V": {"mean": -0.414, "standard_error": 0.083, "cells": 127, "mean_from_the_stack_with_no_layer": -0.152}, "r2SCAN": {"vacuum_step_hafnia_less_silica_eV": -2.471, "slab_gap_eV": 2.97, "highest_filled_state_shares": {"Si": 0.04, "O": 0.95, "Hf": 0.0, "La": 0.0, "Mg": 0.02}, "lowest_empty_state_shares": {"Si": 0.0, "O": 0.37, "Hf": 0.47, "La": 0.16, "Mg": 0.0}, "threshold_shift_V": 0.992, "largest_force_left_eV_per_angstrom": 0.965, "dopants": {"La": {"effective_coordination_number": 4.31, "oxygen_bond_angstrom": 2.386, "share_of_its_oxygens_on_Si": 0.33, "share_of_its_oxygens_on_Hf": 0.67}, "Mg": {"effective_coordination_number": 3.85, "oxygen_bond_angstrom": 2.019, "share_of_its_oxygens_on_Si": 0.62, "share_of_its_oxygens_on_Hf": 0.5}}, "Si_O_Si_bridges": 39, "oxygens_on_one_Si": 18, "O_O_bonds": 0}, "structure_from_the_learned_potentials": {"cell_angstrom": [10.5, 10.5, 29.0], "elements": "Si O Si O O O O O O Si O O Si O O O Si O O O Si O O O Si O O O O O Si O Si Si Si Si Si Si O O O O O Si Si O O O Si O O Si O Si Si O O Si O Si O O O O Si O O O O O Si O O Hf O O O O O O O O Hf Hf O Hf O O Hf O O O O O O O O O Hf Hf Hf Hf Hf Hf Hf O Hf O O O O O Hf Hf Hf Hf O O O Hf O O O Hf O O O Hf O O O O O Hf Hf O O O O Hf O Hf O O La Mg Mg O O La O O O O Mg O O O Mg Mg Mg", "tags": "00101001100001000111111100000101000011100011011011010110011001000110111021122122111211212121211222121211122111121121221122221122221212211212122111111111111111111", "positions_angstrom": [[4.132, 8.754, 6.17], [2.688, 8.373, 5.468], [8.933, 6.483, 16.088], [7.721, 10.191, 6.532], [1.959, 7.592, 14.943], [3.812, 10.216, 6.778], [1.936, 1.716, 6.289], [3.963, 3.244, 10.319], [1.319, 6.344, 10.159], [5.612, 3.394, 6.882], [0.353, 2.418, 8.378], [10.269, 0.332, 6.885], [8.254, 7.881, 8.706], [9.471, 3.153, 10.456], [8.756, 3.938, 8.141], [3.432, 5.638, 8.588], [9.342, 2.672, 8.972], [1.916, 1.775, 11.078], [10.305, 2.657, 12.698], [6.406, 2.837, 11.154], [0.988, 6.481, 11.738], [6.137, 5.185, 10.216], [10.384, 5.778, 16.323], [7.359, 2.812, 13.747], [0.407, 1.832, 6.84], [3.043, 1.366, 8.558], [9.001, 9.326, 8.688], [4.945, 4.82, 6.459], [0.233, 7.231, 5.79], [8.018, 7.17, 10.176], [9.237, 6.753, 6.228], [2.478, 6.524, 12.585], [8.638, 3.799, 6.514], [2.546, 6.866, 9.213], [3.883, 5.871, 7.034], [1.753, 7.31, 6.316], [9.737, 3.962, 11.816], [6.057, 2.494, 12.715], [4.367, 0.688, 10.664], [9.83, 2.774, 6.013], [2.514, 5.866, 6.138], [5.71, 3.415, 8.486], [9.105, 2.881, 15.566], [0.65, 1.314, 12.063], [7.04, 8.724, 6.312], [6.763, 9.799, 10.929], [0.104, 7.894, 18.598], [8.46, 1.379, 8.494], [5.518, 3.678, 10.053], [7.953, 5.752, 15.068], [4.424, 7.41, 7.058], [7.278, 5.949, 11.1], [5.634, 8.903, 5.508], [2.947, 6.593, 14.16], [8.223, 1.812, 14.749], [9.16, 6.843, 7.851], [8.917, 5.226, 5.801], [3.269, 1.754, 10.141], [8.388, 4.958, 11.82], [3.354, 1.25, 6.99], [6.888, 8.104, 7.834], [0.438, 4.984, 12.123], [7.098, 3.296, 6.217], [4.581, 2.198, 6.478], [8.854, 0.055, 7.644], [5.906, 0.881, 12.825], [3.529, 7.729, 10.097], [1.863, 7.658, 7.935], [6.398, 6.703, 12.214], [1.299, 0.488, 13.334], [5.416, 10.352, 11.584], [8.114, 7.74, 5.566], [9.076, 1.603, 23.477], [3.728, 4.654, 16.772], [7.994, 8.46, 19.846], [6.267, 1.6, 23.528], [9.077, 5.105, 23.475], [8.154, 6.629, 17.602], [1.337, 3.352, 21.716], [3.833, 8.601, 23.478], [5.486, 7.416, 18.752], [10.203, 4.839, 19.345], [0.974, 7.728, 16.663], [10.372, 10.35, 23.104], [7.435, 3.789, 17.726], [6.41, 5.515, 18.187], [3.828, 1.608, 23.473], [4.464, 7.158, 14.168], [7.705, 1.602, 22.004], [7.68, 5.216, 19.867], [3.868, 6.851, 21.519], [3.961, 0.172, 14.976], [9.083, 8.603, 23.478], [8.842, 0.383, 14.278], [8.262, 9.864, 17.64], [3.824, 5.105, 23.479], [6.266, 5.101, 23.529], [3.862, 3.358, 21.518], [7.912, 9.621, 15.607], [5.122, 6.852, 23.104], [9.31, 6.694, 19.427], [2.456, 5.103, 22.002], [1.366, 3.524, 19.28], [8.626, 3.317, 19.289], [3.517, 6.752, 19.29], [6.588, 3.352, 21.715], [10.374, 6.852, 23.1], [9.357, 8.033, 15.773], [2.337, 1.657, 19.854], [0.936, 9.718, 16.457], [2.34, 5.214, 19.94], [9.114, 3.351, 21.521], [1.936, 0.421, 15.185], [4.976, 0.884, 16.542], [7.704, 5.102, 22.004], [6.572, 9.132, 18.493], [9.116, 10.35, 21.52], [1.018, 5.102, 23.526], [1.752, 2.356, 15.234], [3.455, 0.07, 19.33], [1.017, 1.601, 23.532], [6.274, 8.603, 23.53], [6.591, 10.351, 21.712], [5.117, 3.352, 23.102], [7.012, 1.202, 15.759], [8.002, 1.541, 19.871], [6.592, 6.853, 21.718], [5.124, 10.35, 23.102], [1.341, 10.352, 21.716], [3.867, 10.349, 21.521], [2.819, 8.695, 19.734], [9.117, 6.853, 21.518], [2.677, 6.71, 17.48], [2.46, 8.603, 22.004], [2.453, 1.602, 22.005], [5.674, 5.314, 16.306], [4.442, 2.835, 16.232], [1.343, 6.854, 21.71], [6.976, 8.584, 14.258], [10.368, 3.351, 23.104], [10.29, 2.325, 18.69], [7.709, 8.602, 22.005], [1.024, 8.6, 23.527], [5.391, 0.222, 18.786], [9.785, 10.442, 19.206], [3.296, 3.171, 14.291], [4.46, 7.431, 11.696], [10.453, 7.624, 12.125], [2.941, 5.089, 14.896], [8.77, 9.244, 11.917], [4.601, 9.222, 12.388], [3.19, 0.463, 17.426], [4.836, 3.335, 13.263], [4.535, 4.986, 18.648], [7.239, 4.002, 15.712], [5.969, 9.42, 16.533], [10.098, 0.394, 11.301], [1.94, 3.872, 17.463], [6.411, 6.656, 14.157], [5.004, 9.114, 14.246], [0.42, 3.658, 15.987]]}, "structure_after_r2SCAN": {"cell_angstrom": [10.5, 10.5, 29.0], "elements": "Si O Si O O O O O O Si O O Si O O O Si O O O Si O O O Si O O O O O Si O Si Si Si Si Si Si O O O O O Si Si O O O Si O O Si O Si Si O O Si O Si O O O O Si O O O O O Si O O Hf O O O O O O O O Hf Hf O Hf O O Hf O O O O O O O O O Hf Hf Hf Hf Hf Hf Hf O Hf O O O O O Hf Hf Hf Hf O O O Hf O O O Hf O O O Hf O O O O O Hf Hf O O O O Hf O Hf O O La Mg Mg O O La O O O O Mg O O O Mg Mg Mg", "tags": "00101001100001000111111100000101000011100011011011010110011001000110111021122122111211212121211222121211122111121121221122221122221212211212122111111111111111111", "positions_angstrom": [[4.132, 8.754, 6.17], [2.688, 8.373, 5.468], [8.825, 6.906, 15.963], [7.721, 10.191, 6.532], [1.768, 7.988, 14.784], [3.812, 10.216, 6.778], [1.936, 1.716, 6.289], [3.847, 3.455, 10.212], [1.291, 6.313, 10.105], [5.612, 3.394, 6.882], [0.353, 2.418, 8.378], [10.269, 0.332, 6.885], [8.254, 7.881, 8.706], [9.465, 3.207, 10.446], [8.756, 3.938, 8.141], [3.432, 5.638, 8.588], [9.342, 2.672, 8.972], [1.921, 1.984, 11.097], [10.299, 2.784, 12.675], [6.185, 3.09, 11.252], [0.943, 6.581, 11.66], [6.138, 5.318, 10.118], [10.243, 6.209, 16.311], [7.011, 3.168, 13.788], [0.407, 1.832, 6.84], [3.043, 1.366, 8.558], [9.001, 9.326, 8.688], [4.945, 4.82, 6.459], [0.233, 7.231, 5.79], [7.978, 7.263, 10.199], [9.237, 6.753, 6.228], [2.387, 6.731, 12.506], [8.638, 3.799, 6.514], [2.546, 6.866, 9.213], [3.883, 5.871, 7.034], [1.753, 7.31, 6.316], [9.741, 4.065, 11.77], [5.711, 2.733, 12.771], [4.396, 0.958, 10.632], [9.83, 2.774, 6.013], [2.514, 5.866, 6.138], [5.71, 3.415, 8.486], [8.952, 3.253, 15.409], [0.651, 1.447, 12.042], [7.04, 8.724, 6.312], [6.834, 10.164, 10.902], [-0.126, 8.466, 18.452], [8.46, 1.379, 8.494], [5.432, 3.841, 10.002], [7.901, 6.134, 14.932], [4.424, 7.41, 7.058], [7.245, 6.03, 11.088], [5.634, 8.903, 5.508], [2.797, 6.984, 14.073], [8.042, 2.16, 14.652], [9.16, 6.843, 7.851], [8.917, 5.226, 5.801], [3.234, 1.924, 10.086], [8.416, 5.068, 11.767], [3.354, 1.25, 6.99], [6.888, 8.104, 7.834], [0.504, 5.04, 12.156], [7.098, 3.296, 6.217], [4.581, 2.198, 6.478], [8.854, 0.055, 7.644], [5.759, 1.109, 12.867], [3.503, 7.742, 10.097], [1.863, 7.658, 7.935], [6.338, 6.74, 12.211], [1.309, 0.755, 13.363], [5.439, 10.62, 11.53], [8.114, 7.74, 5.566], [8.899, 2.156, 23.296], [3.683, 4.785, 16.445], [7.846, 8.978, 19.703], [6.09, 2.153, 23.346], [8.9, 5.658, 23.294], [7.944, 7.168, 17.414], [1.16, 3.904, 21.534], [3.655, 9.154, 23.297], [5.349, 7.816, 18.61], [10.054, 5.377, 19.227], [0.808, 8.283, 16.503], [10.194, 10.902, 22.923], [7.336, 4.306, 17.528], [6.213, 5.962, 17.943], [3.65, 2.16, 23.292], [4.314, 7.541, 14.063], [7.527, 2.155, 21.823], [7.479, 5.737, 19.671], [3.691, 7.404, 21.337], [3.872, 0.472, 14.917], [8.905, 9.156, 23.296], [8.671, 0.765, 14.089], [8.135, 10.263, 17.462], [3.647, 5.658, 23.298], [6.089, 5.654, 23.347], [3.684, 3.911, 21.337], [7.804, 9.966, 15.424], [4.944, 7.405, 22.923], [9.127, 7.209, 19.248], [2.278, 5.656, 21.821], [1.226, 4.059, 19.114], [8.493, 3.855, 19.109], [3.358, 7.251, 19.062], [6.41, 3.905, 21.533], [10.196, 7.405, 22.918], [9.266, 8.439, 15.578], [2.157, 2.182, 19.681], [0.764, 10.273, 16.363], [2.2, 5.738, 19.76], [8.936, 3.904, 21.339], [1.919, 0.968, 15.213], [4.937, 1.148, 16.451], [7.526, 5.655, 21.822], [6.447, 9.489, 18.312], [8.939, 10.903, 21.339], [0.84, 5.655, 23.344], [1.673, 2.921, 15.07], [3.282, 0.568, 19.168], [0.839, 2.154, 23.35], [6.096, 9.156, 23.348], [6.413, 10.904, 21.531], [4.939, 3.905, 22.921], [6.922, 1.463, 15.691], [7.839, 2.103, 19.696], [6.415, 7.406, 21.536], [4.947, 10.903, 22.921], [1.163, 10.905, 21.534], [3.689, 10.902, 21.34], [2.65, 9.228, 19.603], [8.939, 7.406, 21.336], [2.45, 7.493, 17.389], [2.282, 9.156, 21.823], [2.276, 2.155, 21.824], [5.551, 5.728, 16.01], [4.697, 3.102, 16.413], [1.166, 7.407, 21.529], [6.881, 8.882, 14.105], [10.19, 3.904, 22.923], [10.146, 2.893, 18.436], [7.531, 9.155, 21.824], [0.846, 9.153, 23.346], [5.228, 0.551, 18.596], [9.624, 10.943, 18.969], [2.507, 3.833, 13.456], [4.502, 7.606, 11.652], [10.354, 7.678, 11.985], [2.775, 5.462, 14.724], [8.751, 9.4, 11.859], [4.634, 9.416, 12.207], [3.012, 0.97, 17.27], [4.38, 3.448, 13.248], [4.31, 5.462, 18.289], [7.146, 4.404, 15.536], [5.881, 9.685, 16.371], [10.169, 0.488, 11.254], [1.87, 4.343, 17.321], [6.243, 6.962, 14.166], [4.897, 9.486, 14.084], [0.257, 4.063, 15.967]]}, "run_times": ["melt and quench of 2 cells with the learned potential PET-MAD, 64 runs (161 atoms): 1,964 to 5,217 s each on 4 vCPUs (AMD EPYC, Intel Xeon).", "r²SCAN relaxation, 127 runs (161 atoms): 102 to 968 s each on 16 vCPUs (AMD EPYC, Intel Xeon).", "HSE06 single point, 4 runs (161 atoms): 380 to 702 s each on 16 vCPUs (AMD EPYC, Intel Xeon)."]}